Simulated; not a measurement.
{"formula": "Sc6Rh5Pd", "space_group": "Immm", "property": "orbital make-up of the electronic states", "method": {"name": "r²SCAN, with Löwdin's projections of the states", "program": "our DFT code", "known_error": "In our tests on 61 crystals, our DFT code and VASP agreed within 0.05 eV on a centre and 1 point on a share nine times in ten, but another choice of orbitals often changes a share by 10 to 60% of itself, and typically moves a centre by 0.1 eV, or by 0.3 for an early metal's d and 0.7 for a metal's p."}, "notes": ["Our DFT code projects the states on free atoms' orbitals, made orthogonal by Löwdin's method, and our own script averages over energy, so counts and shares are approximate.", "A shell's centre is the mean energy of the middle 80% of its filled states, over all its element's atoms, and its marks are the means around their 10% and 90% points. Its count includes its share of the bonds, so a formally empty shell has one too.", "Energies are from the Fermi level, and states are counted down to −12 eV, or −17 for Sc 3d. A shell may have gaps between its marks, so its centre is a mean and needn't be a level. Weight in a distant band can pull a mark far out, and the centre too.", "Densities of states are of both spins, and are converged to about 5%, except beside narrow peaks and in dips. Those at the Fermi level are averaged over about 0.1 eV, so beside a steep edge they take in its tail.", "The rest of the states lies in shells that aren't named, such as most elements' outer s, or in no orbital, as between the atoms. Most metals' empty p shells aren't projected on, so their neighbours' counts and shares take in part of that weight.", "The d shell of Sc is wide enough to take in part of the neighbours' states, so its weight in the filled states and at the Fermi level can be too high."], "values": {"filled_shells": {"Sc 3d": {"electrons_per_atom": 1.8, "centre_eV": -2.75, "lower_mark_eV": -4.4, "upper_mark_eV": -0.7}, "Rh 4d": {"electrons_per_atom": 8.4, "centre_eV": -2.97, "lower_mark_eV": -4.2, "upper_mark_eV": -1.8}, "Pd 4d": {"electrons_per_atom": 9.3, "centre_eV": -3.99, "lower_mark_eV": -4.7, "upper_mark_eV": -2.5}}, "states_at_the_fermi_level_per_eV_per_atom": 0.48, "mean_states_per_eV_per_atom_in_ranges_from_the_fermi_level": {"−1.5 to 0 eV": 0.37, "−0.3 to 0 eV": 0.35, "0 to 0.3 eV": 0.58, "0 to 1.5 eV": 0.87}, "shares_at_the_fermi_level_percent": {"Sc 3d": 38, "Rh 4d": 33, "Pd 4d": 6, "the rest": 24}, "states_at_the_fermi_level_per_eV_per_atom_of_its_element": {"Sc 3d": 0.36, "Rh 4d": 0.38, "Pd 4d": 0.32}}, "structure": {"cell": {"a": 4.567, "b": 6.431, "c": 13.693}, "sites": [["Sc", "4g", 0, 0.2461, 0], ["Sc", "8l", 0, 0.2519, 0.3317], ["Rh", "2b", 0, 0.5, 0.5], ["Rh", "4i", 0, 0, 0.1661], ["Rh", "4j", 0.5, 0, 0.3335], ["Pd", "2c", 0.5, 0.5, 0]], "relaxed_in": "r²SCAN", "starting_structure": "a calculated one from the Alexandria database"}, "ground_state": {"method": "r²SCAN", "program": "our DFT code", "energy_above_hull_meV_per_atom": 10, "magnetic_order": "none"}, "notes_on_the_results": {"notes": ["Within 1.5 eV of the Fermi level the density of states, per eV and atom and averaged over about 0.1 eV, is highest (1.51) at the upper end of that range. Within 1.5 eV of the Fermi level it is lowest (0.27) at −0.35 eV."]}, "run_times": {"this_property": ["Our DFT code, r²SCAN single point with density of states (12 atoms, 8×8×8 k-mesh, 15×15×15 k-mesh for the density of states): 59 s on 16 vCPUs (AMD EPYC)."]}}